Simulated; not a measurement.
{"formula": "Ba3Bi2Se6", "space_group": "C2/m", "property": "point defect", "of": {"defect": "Se vacancy", "site": ["Se", "4i", 0.1896, 0, 0.2462]}, "method": {"name": "DD-RSH-CAM supercell at one k-point, with the atoms held where r²SCAN+rVV10 left them after a search in PBEsol, and corrected for its size", "program": "VASP 6.6.1, with our DFT code for the band gap and the permittivities, and pydefect 0.10.1 for the correction", "known_error": "Seven anion vacancies' levels were 0.2 eV from measured ones on average."}, "notes": ["The exact exchange is cut off at 8.0 Å, the radius of a sphere of the supercell's volume, but the nearest images lie only 9.9 Å apart. A bond's or an ion's electrons spread over an Å or two, so they partly exchange with their own copies, which lowers the valence band, and can put a level in DD-RSH-CAM too high in the gap by perhaps 0.2 eV.", "The remaining notes are on the crystal's structure and ground state.", "The ground state's band edges weren't searched for again with spin–orbit coupling, so its gap with that may be too wide. The ground state's two gaps alone don't show whether spin–orbit coupling has inverted the bands.", "Without spin–orbit coupling, the gap in r²SCAN+rVV10 of a compound of Pb, Bi or Po can be far wider than the real one, as it is in PbTe and Bi₂Te₃.", "With spin–orbit coupling a gap in r²SCAN+rVV10 is usually too narrow, unless the bands are inverted, so it needn't be nearer the real one than the gap without."], "caution": "Some of these results are doubtful; see the notes after them.", "values": {"stable_charges": null, "transition_levels": null}, "structure": {"cell": {"a": 14.861, "b": 4.388, "c": 22.179, "beta": 92.66}, "sites": [["Ba", "4i", 0.0943, 0, 0.3674], ["Ba", "4i", 0.1573, 0, 0.7623], ["Ba", "4i", 0.3656, 0, 0.0455], ["Bi", "4i", 0.1001, 0, 0.1372], ["Bi", "4i", 0.3663, 0, 0.4498], ["Se", "2a", 0, 0, 0], ["Se", "2c", 0, 0, 0.5], ["Se", "4i", 0.1896, 0, 0.2462], ["Se", "4i", 0.256, 0, 0.5797], ["Se", "4i", 0.275, 0, 0.9042], ["Se", "4i", 0.4383, 0, 0.34], ["Se", "4i", 0.4789, 0, 0.1719]], "relaxed_in": "r²SCAN+rVV10", "starting_structure": "a calculated one from the Open Quantum Materials Database"}, "ground_state": {"method": "r²SCAN+rVV10", "program": "our DFT code", "energy_above_hull_meV_per_atom": 50, "magnetic_order": "none"}, "notes_on_the_results": {"notes": ["Charges from +2 to 0 were calculated, in a supercell of 66 atoms whose images lie 9.9 Å apart. There, at one mean-value k-point, away from Γ, VASP relaxed seven defect structures with PBEsol, and then, with r²SCAN+rVV10, the best at each charge that the defect held. A relaxation stops, often at its first step in the second functional, once it is predicted to gain under 4 meV more in the first or 8 meV in the second, and that gain is counted. One that runs out of steps may have up to 50 meV left. The size correction (after Kumagai and Oba) uses a static permittivity taken as 21 to over 200 by axis. In our DFT code's perturbation theory with r²SCAN a polar vibration is too near zero in frequency to fix the permittivity, and that vibration is taken as real and very soft. Of three sites it is on the one that is lowest at a charge of +2, by 0.93 and 1.82 eV in PBEsol. Its other charges were started only there, and on another site its levels may differ. Of the seven sites that Se has, only three were calculated.", "VASP then ran DD-RSH-CAM on two of the defect's structures and on the perfect cell, with the atoms held. Those are the states that were stable in r²SCAN or might become so, and the hybrid hasn't tested any other charge. The valence-band top is the perfect cell's highest level, moved by r²SCAN's step from its k-point to the true top, and the gap of 1.4 eV is DD-RSH-CAM's by our DFT code. These values leave out spin–orbit coupling, which narrows the ground state's gap by 0.31 eV. DD-RSH-CAM's share of exact exchange falls from 100% at short range to 13% at long range, which is the inverse of the crystal's electronic permittivity, and is half way between at 0.4 Å.", "Its levels in DD-RSH-CAM aren't settled, since the exact exchange reaches too far for a supercell of this shape.", "Counting from the valence-band top, the study from r²SCAN+rVV10's energies, in HSE06's gap of 1.2 eV, has (+2/+1) shallow, under 0.01 eV from the conduction-band bottom by a hydrogen-like model; (+1/0) shallow, under 0.01 eV from the conduction-band bottom by a hydrogen-like model.", "These further numbers aren't settled. By DD-RSH-CAM's own states, at +2 and +1, the charge is +2 throughout the gap."]}, "run_times": {"this_property": ["Our DFT code, r²SCAN DFPT permittivity and Born charges with their ground state (22 atoms, 40 k-points, further k-points of its own for the field's response): 4.5 min on 16 vCPUs (AMD EPYC).", "Our DFT code, RPA@r²SCAN dielectric matrix at one q-point with its ground state (22 atoms, 3 k-points, 3,013 empty bands, 100 eV screening cutoff): 3.3 min on 16 vCPUs (AMD EPYC).", "Our DFT code, DD-RSH-CAM single point (22 atoms, 20 k-points): 7.0 min on 32 vCPUs (Intel Xeon).", "Our DFT code, DD-RSH-CAM's screened stand-in single point with band energies (22 atoms, 20 k-points, bands at 4 k-points): 8.0 min on 32 vCPUs (Intel Xeon).", "Our DFT code, r²SCAN single point, 2 runs (22 atoms): 29 s (20 k-points) and 39 s (54 k-points) on 4 vCPUs (Intel Xeon).", "Our DFT code, r²SCAN single point with band energies (22 atoms, 40 k-points, bands at 55 k-points): 36 s on 16 vCPUs (AMD EPYC).", "Our DFT code, r²SCAN single point with band energies (22 atoms, 40 k-points, bands at 36 k-points): 58 s on 4 vCPUs (Intel Xeon 6975P-C).", "Our DFT code, HSE06 single point with band energies (22 atoms, 20 k-points, bands at 4 k-points): 8.6 min on 32 vCPUs (Intel Xeon).", "Our DFT code, r²SCAN single point with band energies (22 atoms, 40 k-points, bands at 4 k-points): 25 s on 16 vCPUs (Intel Xeon).", "Our DFT code, r²SCAN DFPT Γ-point phonons, permittivity and Born charges with their ground state (22 atoms, 40 k-points, further k-points of its own for the field's response): 9.7 min on 16 vCPUs (Intel Xeon).", "Our DFT code, r²SCAN DFPT Γ-point phonons with their ground state (22 atoms, 144 k-points): 19 min on 16 vCPUs (Intel Xeon).", "pydefect, finite-size charge corrections, 8 runs: 2 to 5 s each on 4 vCPUs, summing to 26 s.", "Its runs, timed or not, include those on the perfect crystal, and the semilocal search for the defect's structures."]}}